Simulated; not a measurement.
{"formula": "MgNiO3", "space_group": "Pnma", "property": "surface energy and band edges", "of": {"face": "(0 0 1)", "terminations": ["2 O, with 2 O at 0.57 Å beneath it as cut", "O, with Mg at 0.51 Å beneath it as cut"]}, "method": {"name": "r²SCAN+U (U = 2.4 eV on Ni) on a slab, with HSE06 for the band edges that are marked so", "program": "dft"}, "notes": ["The cut breaks 22.2 Mg–O (2.03 to 2.56 Å) and 11.1 Ni–O (1.86 to 1.87 Å) bonds per nm², for the two new faces together.", "The slab's two sides differ, so its energy and stress are their means, and any pair of numbers is in the order of the terminations.", "With a U, the d or f electrons at a face may have several states, and no other was sought.", "The slab is bare and stoichiometric. A learned potential (PET-OMat) chose its cut and starting positions, from which r²SCAN+U relaxed it, with its middle held.", "The remaining notes are on the crystal's structure and ground state.", "In a compound of low-spin Fe, Co or Ni without moments, the gap in r²SCAN+U can be too wide as well as too narrow."], "caution": "Some of these results are doubtful; see the notes after them.", "structure": {"cell": {"a": 5.105, "b": 7.073, "c": 4.861}, "sites": [["Mg", "4c", 0.0731, 0.25, 0.4749], ["Ni", "4a", 0, 0, 0], ["O", "4c", 0.4451, 0.25, 0.6305], ["O", "8d", 0.1981, 0.5681, 0.6912]], "relaxed_in": "r²SCAN+U (U = 2.4 eV on Ni)", "starting_structure": "a guess, made by putting other elements into a known structure and scaling its cell", "slab": {"atoms": 100, "thickness_A": 24.3, "surface_cell": {"a": 5.1, "b": 7.07, "gamma": 90.0}}}, "values": {"mean_surface_energy_J_per_m2": null, "ionisation_energy_eV": null, "electron_affinity_eV": null}, "ground_state": {"method": "r²SCAN+U", "program": "dft", "energy_above_hull_meV_per_atom": 172, "magnetic_order": "none"}, "notes_on_the_results": {"notes": ["Relaxing forms new O–O bonds of 1.28 Å, as in O₂ or its anion, but the run has none of the spin that those have. So its figures are unreliable, and none is given as a value.", "The remaining notes are on the crystal's structure and ground state.", "Another structure of this formula, one built by analogy with a form of MgMnO₃, in space group R-3, lies 94 meV per atom below the crystal."], "on_the_method": {"known_error": "None applies, since it gives no value."}}, "run_times": {"this_property": ["The learned potential PET-OMat, first guess at the structure, which DFT may not use (20 atoms): 9 s on 4 vCPUs (Intel Xeon).", "The learned potential PET-OMat, screening and relaxations of candidate slabs, 4 runs: from 1.8 min (at most 128 atoms, 1 face) to 14 min (at most 128 atoms, 13 faces) on 16 vCPUs (AMD EPYC), summing to 26 min.", "r²SCAN+U single point, 18 runs: from 13 s (40 atoms, 20 k-points, cell with vacuum) to 4.8 min (100 atoms, 88 k-points, cell with vacuum) on 16 vCPUs (AMD EPYC), summing to 25 min.", "r²SCAN+U single point, 3 runs (20 atoms): from 15 s to 16 s (both of those: 168 k-points) on 4 vCPUs (AMD EPYC), summing to 47 s.", "r²SCAN+U relaxation in a fixed cell, 8 runs (cell with vacuum): from 33 s (40 atoms, 25 k-points, 6 steps) to 9.6 min (100 atoms, 48 k-points, 9 steps) on 16 vCPUs (AMD EPYC), summing to 21 min.", "HSE06 single point with band energies (20 atoms, 96 k-points, bands at 6 k-points): 35 s on 16 vCPUs (AMD EPYC).", "r²SCAN+U single point with band energies (20 atoms, 96 k-points, bands at 1 k-point): 11 s on 4 vCPUs (AMD EPYC).", "r²SCAN+U single point with band energies, 2 runs (cell with vacuum): 98 s (80 atoms, 24 k-points, bands at 22 k-points) and 2.2 min (60 atoms, 132 k-points, bands at 28 k-points) on 16 vCPUs (AMD EPYC).", "HSE06 single point, 3 runs (cell with vacuum): from 1.8 min (40 atoms, 20 k-points) to 2.9 min (60 atoms, 12 k-points) on 16 vCPUs (AMD EPYC), summing to 7.0 min.", "Together these used 23 vCPU-hours.", "These runs were for 4 cuts of its faces together."]}}